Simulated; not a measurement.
{"formula": "Rb2DyErSe4", "space_group": "P2/m", "property": "effective masses", "method": {"name": "r²SCAN+rVV10 without spin–orbit coupling or phonons, as the bare bands' conductivity masses, averaged over each edge's carriers at 300 K", "program": "Our DFT code and BoltzTraP2 26.3.1", "known_error": "We have no test with 4f electrons in the core, and in our tests against HSE06 with spin–orbit coupling, r²SCAN's mean masses were 8% off for the electrons of 12 semiconductors and 13% off for the holes of nine, which were mostly too light."}, "notes": ["A carrier's mass is the harmonic mean over directions.", "The distance to the next band is the least at one k-point, among the states within 0.1 eV of the edge.", "Real 4f levels, which are left out, can lie within the gap, and then take the place of a band edge.", "Coordinates of k are in the reciprocal axes of the conventional cell.", "The remaining notes are on the crystal's structure and ground state.", "Dy and Er are calculated as trivalent, with their 4f electrons held in the core, so those moments and levels are left out. Their PAW files are pslibrary's, regenerated with an added f projector that was set by agreement with VASP.", "The gap in r²SCAN+rVV10 is usually too narrow, but the 4f levels that are left out, above all Pr's and Tb's, can really lie inside a wide gap, and make the real one narrower still."], "structure": {"cell": {"a": 7.222, "b": 4.17, "c": 8.25, "beta": 106.97}, "sites": [["Rb", "1a", 0, 0, 0], ["Rb", "1e", 0.5, 0.5, 0], ["Dy", "1f", 0, 0.5, 0.5], ["Er", "1g", 0.5, 0, 0.5], ["Se", "2m", 0.2342, 0, 0.6968], ["Se", "2n", 0.2699, 0.5, 0.304]], "relaxed_in": "r²SCAN+rVV10", "starting_structure": "a calculated one from the Alexandria database"}, "values": {"electron_mass_mₑ": 0.52, "electron_masses_by_direction_mₑ": {"along b": 0.46, "at 3° from a": 0.47, "at 3° from the normal to the ab plane": 0.68}, "electron_density_of_states_mass_mₑ": 1.2, "effective_density_of_conduction_states_at_300_K_per_cm3": 3.3e+19, "conduction_bottom_at": "zone-boundary point k = (0.5, 0.5, −0.5)", "distance_to_the_next_conduction_band_eV": 0.0, "hole_mass_mₑ": 0.7, "hole_masses_by_direction_mₑ": {"along a": 0.5, "along b": 0.5, "normal to the ab plane": 3.5}, "hole_density_of_states_mass_mₑ": 1.4, "effective_density_of_valence_states_at_300_K_per_cm3": 4.2e+19, "valence_top_at": "Γ", "distance_to_the_next_valence_band_eV": 0.0}, "ground_state": {"method": "r²SCAN+rVV10", "program": "our DFT code", "energy_above_hull_meV_per_atom": 0, "magnetic_order_without_4f_moments": "none"}, "notes_on_the_results": {"notes": ["The conduction band comes within 0.02 eV of its bottom at Γ too.", "Two bands meet at the valence top, to within 5 meV."]}, "run_times": {"this_property": ["Our DFT code, r²SCAN+rVV10 single point with band energies (8 atoms, 36 k-points, bands at 64 k-points): 29 s on 4 vCPUs (Intel Xeon).", "Our DFT code, r²SCAN+rVV10 single point with band energies, 5 runs (8 atoms, 36 k-points): from 8 s (bands at 258 k-points) to 18 s (bands at 320 k-points) on 16 vCPUs, summing to 67 s.", "BoltzTraP2, band interpolation and Boltzmann transport (8 atoms, 5 bands, 710 irreducible k-points): 26 s on 4 vCPUs (Intel Xeon).", "Together these used 22 vCPU-minutes."]}}